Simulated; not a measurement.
{"formula": "MgSiAsP", "space_group": "Cc", "property": "point defect", "of": {"defect": "C on P's site"}, "method": {"name": "HSE06 supercell at one k-point, with the atoms held where r²SCAN left them after a search in PBEsol, and corrected for its size", "program": "VASP 6.6.1, with our DFT code for the band gap and the permittivities, and pydefect 0.10.1 for the correction", "known_error": "Only two deep acceptors' levels were checked, which were 0.06 and 0.13 eV deeper than measured."}, "notes": ["Charges from +1 to −1 were calculated, in a supercell of 48 atoms whose images lie 10.5 Å apart. There, at one mean-value k-point, away from Γ, VASP relaxed eight defect structures with PBEsol, and then, with r²SCAN, the best at each charge that the defect held. A relaxation stops, often at its first step in the second functional, once it is predicted to gain under 4 meV more in the first or 8 meV in the second, and that gain is counted. One that runs out of steps may have up to 50 meV left. The size correction (after Kumagai and Oba) uses a static permittivity of 10.4 to 10.7 by axis.", "Only the nearest neighbours are listed, so longer bonds may be left out.", "The remaining notes are on the crystal's structure and ground state.", "The gap in r²SCAN is typically 20 to 30% too narrow, by our tests."], "caution": "Some of these results are doubtful; see the notes after them.", "structure": {"cell": {"a": 8.232, "b": 8.232, "c": 6.594, "beta": 127.78}, "sites": [["Mg", "4a", 0, 0.1317, 0], ["Si", "4a", 0.0118, 0.3802, 0.4996], ["As", "4a", 0.1519, 0.1429, 0.7494], ["P", "4a", 0.1127, 0.3969, 0.2502]], "relaxed_in": "r²SCAN", "starting_structure": "a calculated one from the Open Quantum Materials Database"}, "values": {"host_band_gap_eV": 1.86, "stable_charges": [0, -1], "transition_levels": [{"charges": "0/-1", "above_valence_band_eV": null, "below_conduction_band_eV": null}]}, "ground_state": {"method": "r²SCAN", "program": "our DFT code", "energy_above_hull_meV_per_atom": 2, "magnetic_order": "none"}, "notes_on_the_results": {"notes": ["VASP then ran HSE06 on two of the defect's structures and on the perfect cell, with the atoms held. Those are the states that were stable in r²SCAN or might become so, and the hybrid hasn't tested any other charge. The valence-band top is the perfect cell's highest level, moved by r²SCAN's step from its k-point to the true top, and the gap of 1.9 eV is HSE06's by our DFT code.", "A carrier is widely spread in the hybrid. In so small a cell its exchange with itself and the size correction then make its level too deep, so that isn't settled. In our tests such acceptors came out 0.15 to 0.35 eV deeper than measured.", "As the Fermi level rises through the gap, the defect's charge goes from 0 to −1. (0/−1) isn't settled, and came out 0.23 eV above the valence-band top and 1.64 eV below the conduction-band bottom. No positive state was found to be stable in the gap.", "Counting from the valence-band top, the study from r²SCAN's energies, in the same gap, has (0/−1) shallow, about 0.047 eV from the valence-band top by a hydrogen-like model.", "At a charge of −1, it has 2 Si at 1.84 Å and 2 Mg at 2.22 Å, where P had 2 Si at 2.26 Å and 2 Mg at 2.55 Å. At a charge of 0, with one unpaired electron and 45% of the atoms' spin on four As, it has 2 Si at 1.83 Å and 2 Mg at 2.22 Å, where P had 2 Si at 2.26 Å and 2 Mg at 2.55 Å.", "At a charge of 0 a carrier has a wide orbital, which in so small a cell gains up to 0.12 eV too much by exchange with itself, so it may be bound that much less."]}, "run_times": {"this_property": ["Our DFT code, r²SCAN single point (8 atoms, 60 k-points): 7 s on 4 vCPUs (AMD EPYC).", "Our DFT code, HSE06 single point with band energies (8 atoms, 60 k-points, bands at 4 k-points): 65 s on 16 vCPUs (AMD EPYC).", "Our DFT code, r²SCAN single point with band energies (8 atoms, 5×5×5 k-mesh, bands at 4 k-points): 13 s on 4 vCPUs (AMD EPYC).", "Our DFT code, r²SCAN DFPT Γ-point phonons, permittivity and Born charges with their ground state (8 atoms, 80 k-points, further k-points of its own for the field's response): 46 s on 16 vCPUs (AMD EPYC).", "pydefect, finite-size charge corrections, 8 runs: 1 to 3 s each on 4 vCPUs (AMD EPYC), summing to 18 s.", "Its runs, timed or not, include those on the perfect crystal, and the semilocal search for the defect's structures."]}}